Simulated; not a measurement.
{"material": "amorphous SiO₂/largely crystalline HfO₂ with an oxide layer of 50% Tm and 50% Zr", "family": "dipole layers between amorphous silica and largely crystalline hafnia", "design": {"dopant": "Tm", "codopant": "Zr", "share": 50}, "added_cations_1e14_per_cm2": {"Tm": 3.63, "Zr": 3.63}, "method": "Learned potentials made this structure. NEP89 quenched the two films, and PET-MAD relaxed them, and then, with every mass set to 25 u, melted the middle of the stack at 5000 K, held it at 3200 K for 4.5 ps, cooled it to 1400 K in 9 ps and then to 100 K, and relaxed it. r²SCAN in our DFT code at 500 eV (PAW, Γ point, dipole correction) then relaxed it for up to 12 steps, towards 0.12 eV/Å. Atoms tagged 0 stayed where the potentials put them, and those tagged 2 moved as one body. The undoped stacks' and crystalline oxides' values were calculated beforehand in our DFT code, with the same PAW files. A threshold shift is the vacuum step of a blank, which is the same stack with a layer of HfO₂, less this stack's. The learned potential is poor for open 4f shells, so it melted Lu in place of Tm, and only the DFT relaxation tells the two apart. There Tm is trivalent, with its 4f electrons held in the core, so their levels are left out of the gap.", "check_against_measurements": "This method missed its check: for six elements, differences between mean shifts were 0.32 V off, where 0.25 was allowed and predicting no change gives 0.44. That supports a large change's direction, and not its size. The other quantities are unchecked. No measured shift was compared for Tm. No measured shift was compared for Zr.", "limits": "There is no silicon channel, gate metal or fixed charge, and the layer was put at the interface by hand. The potentials have no explicit long-range electrostatics. PET-MAD's energies favour large dipoles more than r²SCAN's do, so it probably exaggerates differences between layers. The slab's free faces can set its gap. The melt's height is fixed by an assumed volume for each oxide, which the added thickness mostly repeats.", "note": "This is one small glass. Its step scatters from glass to glass by 0.6 to 1.2 V, depending on the layer, so only the mean of many is a prediction. A state's shares are as our DFT code divides it among the atoms, and another division would give other shares.", "caution": "Some of these results are doubtful; see the notes after them.", "zero_of_the_shifts": "The blank only adds HfO₂ to HfO₂, which should shift nothing, yet its vacuum step lies 0.26 ± 0.05 V from that of the stack with no layer, for an unknown cause. So the zero of these shifts is unsure by about that much, and those from the blank were mostly more negative than the measured ones. This layer's mean shift is negative from the blank and positive from the stack with no layer, so the calculation doesn't show which way it moves a threshold.", "threshold_shift_of_all_cells_V": {"mean": -0.135, "standard_error": 0.071, "cells": 128, "mean_from_the_stack_with_no_layer": 0.13}, "r2SCAN": {"vacuum_step_hafnia_less_silica_eV": -1.676, "slab_gap_eV": 4.198, "highest_filled_state_shares": {"Si": 0.04, "O": 0.95, "Hf": 0.0, "Tm": 0.0, "Zr": 0.0}, "lowest_empty_state_shares": {"Si": 0.01, "O": 0.35, "Hf": 0.31, "Tm": 0.03, "Zr": 0.31}, "threshold_shift_V": 0.271, "largest_force_left_eV_per_angstrom": 0.117, "dopants": {"Tm": {"effective_coordination_number": 5.79, "oxygen_bond_angstrom": 2.236, "share_of_its_oxygens_on_Si": 0.41, "share_of_its_oxygens_on_Hf": 0.47}, "Zr": {"effective_coordination_number": 4.65, "oxygen_bond_angstrom": 2.061, "share_of_its_oxygens_on_Si": 0.4, "share_of_its_oxygens_on_Hf": 0.5}}, "Si_O_Si_bridges": 43, "oxygens_on_one_Si": 11, "O_O_bonds": 0}, "structure_from_the_learned_potentials": {"cell_angstrom": [10.5, 10.5, 29.0], "elements": "Si O Si O O Si Si O Si O O O O Si O Si O O O O Si O Si O O Si Si Si O O O O Si O O Si O O O Si O O O Si O Si O O O O O O O Si Si O O O O O O O Si Si Si O Si O O Si O O O Hf O O O Hf Hf O Hf O O O O O O O O O O Hf O O O Hf O O O Hf O O O O O Hf O O O Hf O Hf O Hf Hf O Hf O O O O O Hf Hf O Hf Hf O O O Hf O Hf Hf O O Hf O O O Hf O Hf Hf O O O Tm O Zr O Zr O Zr Tm O O O O Tm O Tm O O Zr O", "tags": "0000110001101111111110100001111010101101010011010100110011100000000011001221112122121221222111111121221122212212212212111222111122122112212221111111111111111111111111", "positions_angstrom": [[4.75, 7.036, 8.79], [2.42, 5.132, 6.044], [0.911, 1.338, 6.309], [9.968, 1.146, 5.54], [8.412, 0.686, 12.178], [7.378, 5.683, 9.482], [4.015, 5.354, 6.421], [6.361, 6.863, 9.0], [9.177, 10.267, 5.973], [2.078, 8.833, 9.597], [3.471, 9.793, 11.457], [8.077, 5.046, 8.142], [10.284, 5.311, 12.876], [3.477, 0.838, 10.822], [6.744, 4.467, 10.359], [9.207, 10.178, 11.144], [2.729, 4.214, 10.759], [6.134, 7.538, 12.137], [4.485, 0.862, 9.561], [10.215, 7.834, 9.938], [1.69, 4.7, 9.585], [4.184, 5.686, 8.03], [2.982, 8.343, 10.845], [8.884, 2.545, 8.254], [4.571, 6.675, 5.633], [6.017, 2.934, 6.396], [1.333, 4.062, 6.637], [6.923, 1.106, 11.611], [8.502, 7.784, 12.907], [8.805, 3.522, 11.768], [2.19, 1.764, 10.618], [9.097, 10.41, 7.613], [10.327, 4.03, 11.858], [2.568, 8.235, 5.652], [3.777, 1.635, 12.283], [8.727, 3.839, 7.281], [0.377, 0.248, 15.0], [6.982, 1.173, 9.966], [7.56, 3.459, 6.192], [7.594, 7.799, 11.523], [10.188, 4.301, 6.644], [6.484, 2.559, 12.153], [1.618, 2.688, 5.803], [0.97, 7.788, 9.005], [1.696, 6.292, 9.187], [2.544, 2.964, 11.906], [4.386, 8.223, 7.729], [10.311, 9.503, 12.126], [6.209, 0.022, 7.648], [9.817, 0.598, 9.99], [0.701, 8.116, 7.471], [10.209, 9.089, 5.452], [0.226, 4.552, 10.351], [3.298, 4.654, 14.614], [6.171, 10.5, 6.018], [0.667, 1.459, 7.908], [8.192, 6.497, 10.674], [3.221, 3.765, 13.285], [4.15, 7.405, 10.236], [5.818, 1.536, 5.557], [7.659, 10.104, 5.443], [1.819, 3.884, 8.159], [4.148, 8.184, 6.107], [5.887, 1.155, 8.758], [1.2, 8.951, 6.166], [4.926, 4.071, 6.004], [9.696, 1.158, 8.499], [5.078, 9.391, 5.517], [0.943, 3.005, 12.421], [7.236, 3.955, 11.839], [1.77, 10.483, 6.178], [5.759, 2.565, 7.967], [2.306, 9.477, 18.284], [4.269, 2.58, 23.133], [0.269, 9.584, 21.545], [5.744, 8.919, 14.653], [2.201, 7.559, 12.04], [4.628, 2.011, 16.588], [6.935, 7.83, 22.03], [9.651, 5.894, 17.225], [4.272, 6.079, 23.132], [3.126, 0.831, 23.555], [6.676, 0.844, 19.919], [5.568, 7.829, 23.503], [8.422, 8.835, 15.604], [0.271, 6.082, 21.544], [5.52, 9.583, 21.546], [6.346, 2.952, 17.476], [0.316, 4.33, 23.5], [8.045, 2.58, 21.741], [8.048, 6.081, 21.74], [0.114, 2.689, 19.413], [9.677, 7.944, 18.748], [6.897, 7.852, 19.985], [1.043, 0.9, 19.923], [0.063, 6.122, 19.22], [4.595, 8.066, 19.048], [9.071, 2.132, 18.213], [8.376, 4.331, 23.552], [5.754, 6.232, 19.399], [5.517, 2.582, 21.546], [3.128, 7.831, 23.554], [3.958, 2.664, 18.604], [1.076, 2.887, 17.637], [0.266, 2.579, 21.542], [9.521, 2.579, 23.129], [3.125, 4.331, 23.557], [2.642, 7.995, 16.329], [5.567, 4.329, 23.502], [9.524, 9.58, 23.133], [1.572, 5.915, 17.887], [9.52, 6.079, 23.13], [0.319, 0.832, 23.502], [6.726, 10.102, 16.001], [1.684, 4.331, 22.029], [2.798, 9.581, 21.742], [0.559, 9.56, 19.247], [5.52, 6.08, 21.545], [1.868, 5.408, 14.91], [1.519, 7.687, 19.861], [1.572, 4.23, 19.858], [8.378, 0.832, 23.557], [4.271, 9.581, 23.131], [6.934, 0.831, 22.031], [4.024, 5.633, 18.557], [5.959, 9.531, 19.255], [2.867, 7.479, 18.236], [2.886, 9.586, 14.323], [2.795, 2.581, 21.744], [2.798, 6.08, 21.743], [2.6, 4.134, 18.052], [5.568, 0.832, 23.504], [1.684, 0.83, 22.028], [1.91, 9.985, 16.254], [8.187, 0.883, 15.609], [8.046, 9.581, 21.749], [1.686, 7.83, 22.028], [7.092, 8.989, 17.7], [8.377, 7.828, 23.556], [0.318, 7.832, 23.501], [6.933, 4.33, 22.028], [5.435, 1.071, 15.0], [8.322, 7.422, 17.104], [5.792, 2.565, 19.369], [5.414, 0.324, 17.589], [2.922, 1.094, 16.34], [7.879, 6.322, 15.321], [10.137, 5.42, 15.06], [8.011, 9.138, 10.701], [9.691, 9.366, 14.138], [9.429, 3.544, 15.814], [6.395, 6.657, 13.955], [5.924, 10.49, 12.157], [9.836, 1.621, 16.366], [8.221, 4.157, 17.604], [0.35, 7.768, 14.328], [9.452, 4.45, 19.418], [0.124, 10.386, 17.452], [6.908, 4.998, 13.022], [2.567, 7.439, 14.251], [3.669, 3.843, 16.032], [10.492, 7.23, 11.9], [7.004, 6.086, 17.868], [6.566, 4.335, 19.878], [4.552, 10.432, 13.585], [4.363, 5.96, 14.403]]}, "structure_after_r2SCAN": {"cell_angstrom": [10.5, 10.5, 29.0], "elements": "Si O Si O O Si Si O Si O O O O Si O Si O O O O Si O Si O O Si Si Si O O O O Si O O Si O O O Si O O O Si O Si O O O O O O O Si Si O O O O O O O Si Si Si O Si O O Si O O O Hf O O O Hf Hf O Hf O O O O O O O O O O Hf O O O Hf O O O Hf O O O O O Hf O O O Hf O Hf O Hf Hf O Hf O O O O O Hf Hf O Hf Hf O O O Hf O Hf Hf O O Hf O O O Hf O Hf Hf O O O Tm O Zr O Zr O Zr Tm O O O O Tm O Tm O O Zr O", "tags": "0000110001101111111110100001111010101101010011010100110011100000000011001221112122121221222111111121221122212212212212111222111122122112212221111111111111111111111111", "positions_angstrom": [[4.75, 7.036, 8.79], [2.42, 5.132, 6.044], [0.911, 1.338, 6.309], [9.968, 1.146, 5.54], [8.365, 0.608, 12.176], [7.374, 5.673, 9.467], [4.015, 5.354, 6.421], [6.361, 6.863, 9.0], [9.177, 10.267, 5.973], [2.076, 8.86, 9.533], [3.433, 9.843, 11.393], [8.077, 5.046, 8.142], [10.243, 5.33, 12.784], [3.425, 0.877, 10.734], [6.723, 4.467, 10.344], [9.168, 10.163, 11.07], [2.715, 4.243, 10.718], [6.096, 7.55, 12.012], [4.468, 0.864, 9.513], [10.199, 7.88, 9.902], [1.663, 4.706, 9.561], [4.184, 5.686, 8.03], [2.966, 8.387, 10.788], [8.884, 2.545, 8.254], [4.571, 6.675, 5.633], [6.017, 2.934, 6.396], [1.333, 4.062, 6.637], [6.893, 1.101, 11.592], [8.44, 7.83, 12.815], [8.774, 3.502, 11.744], [2.139, 1.795, 10.527], [9.097, 10.41, 7.613], [10.292, 4.03, 11.801], [2.568, 8.235, 5.652], [3.745, 1.705, 12.173], [8.727, 3.839, 7.281], [0.309, 0.413, 14.802], [6.985, 1.194, 9.955], [7.56, 3.459, 6.192], [7.56, 7.812, 11.42], [10.188, 4.301, 6.644], [6.472, 2.549, 12.156], [1.618, 2.688, 5.803], [0.97, 7.788, 9.005], [1.674, 6.3, 9.196], [2.512, 2.989, 11.836], [4.386, 8.223, 7.729], [10.291, 9.515, 12.036], [6.209, 0.022, 7.648], [9.798, 0.651, 9.999], [0.701, 8.116, 7.471], [10.209, 9.089, 5.452], [0.188, 4.523, 10.287], [3.238, 4.774, 14.465], [6.171, 10.5, 6.018], [0.667, 1.459, 7.908], [8.207, 6.494, 10.636], [3.18, 3.8, 13.209], [4.13, 7.424, 10.218], [5.818, 1.536, 5.557], [7.659, 10.104, 5.443], [1.819, 3.884, 8.159], [4.148, 8.184, 6.107], [5.887, 1.155, 8.758], [1.2, 8.951, 6.166], [4.926, 4.071, 6.004], [9.696, 1.158, 8.499], [5.078, 9.391, 5.517], [0.914, 3.011, 12.359], [7.208, 3.949, 11.82], [1.77, 10.483, 6.178], [5.759, 2.565, 7.967], [2.205, 9.669, 18.09], [4.14, 2.788, 22.901], [0.14, 9.792, 21.313], [5.623, 9.036, 14.541], [2.156, 7.613, 11.96], [4.549, 2.157, 16.382], [6.806, 8.038, 21.799], [9.55, 6.073, 17.076], [4.143, 6.287, 22.9], [2.997, 1.039, 23.323], [6.554, 1.056, 19.697], [5.439, 8.037, 23.271], [8.282, 8.923, 15.394], [0.142, 6.29, 21.313], [5.391, 9.791, 21.315], [6.246, 3.106, 17.264], [0.187, 4.538, 23.268], [7.916, 2.788, 21.51], [7.919, 6.289, 21.508], [0.009, 2.881, 19.175], [9.592, 8.129, 18.55], [6.791, 8.047, 19.763], [0.944, 1.102, 19.695], [-0.023, 6.287, 19.008], [4.524, 8.26, 18.791], [8.975, 2.303, 17.984], [8.247, 4.539, 23.321], [5.643, 6.439, 19.181], [5.388, 2.79, 21.314], [2.998, 8.04, 23.322], [3.85, 2.837, 18.4], [0.979, 3.084, 17.405], [0.137, 2.788, 21.31], [9.392, 2.788, 22.898], [2.996, 4.539, 23.326], [2.609, 8.177, 16.172], [5.438, 4.538, 23.27], [9.395, 9.788, 22.901], [1.478, 6.102, 17.652], [9.391, 6.288, 22.898], [0.19, 1.04, 23.27], [6.657, 10.257, 15.812], [1.555, 4.539, 21.797], [2.668, 9.79, 21.511], [0.456, 9.759, 19.024], [5.391, 6.288, 21.313], [1.814, 5.532, 14.75], [1.414, 7.875, 19.65], [1.46, 4.438, 19.632], [8.249, 1.041, 23.325], [4.142, 9.789, 22.9], [6.805, 1.039, 21.8], [3.91, 5.818, 18.373], [5.864, 9.738, 19.03], [2.771, 7.663, 18.059], [2.778, 9.722, 14.164], [2.666, 2.79, 21.512], [2.669, 6.288, 21.511], [2.512, 4.322, 17.827], [5.438, 1.04, 23.272], [1.555, 1.038, 21.796], [1.833, 10.158, 16.059], [8.165, 0.968, 15.348], [7.917, 9.789, 21.517], [1.557, 8.039, 21.797], [7.086, 9.238, 17.538], [8.248, 8.036, 23.325], [0.189, 8.04, 23.269], [6.804, 4.539, 21.797], [5.392, 1.219, 14.821], [8.232, 7.61, 16.955], [5.672, 2.775, 19.16], [5.299, 0.467, 17.374], [2.827, 1.276, 16.114], [7.834, 6.392, 15.194], [10.058, 5.602, 14.943], [7.976, 9.144, 10.587], [9.598, 9.537, 14.005], [9.319, 3.715, 15.629], [6.362, 6.713, 13.84], [5.867, 10.49, 12.071], [9.758, 1.803, 16.147], [8.089, 4.345, 17.389], [0.273, 7.907, 14.244], [9.349, 4.624, 19.203], [0.022, 10.558, 17.236], [6.867, 5.013, 12.98], [2.513, 7.56, 14.144], [3.603, 4.004, 15.894], [10.441, 7.263, 11.858], [6.878, 6.292, 17.649], [6.466, 4.539, 19.641], [4.47, 10.52, 13.479], [4.303, 6.066, 14.254]]}, "notes_on_the_results": {"known_limit": "Where our DFT code holds a lanthanide's 4f shell in the core, it uses pslibrary's PAW files with an added f projector. That projector was set by agreement with VASP, so a repeat in VASP isn't wholly independent. "}, "run_times": ["melt and quench of 2 cells with the learned potential PET-MAD, 64 runs (166 atoms): 2,627 to 6,850 s each on 4 vCPUs (AMD EPYC, Intel Xeon).", "r²SCAN relaxation in our DFT code, 128 runs (166 atoms): 137 to 1,995 s each on 16 vCPUs (AMD EPYC, Intel Xeon).", "HSE06 single point in our DFT code, 4 runs (166 atoms): 693 to 1,357 s each on 16 vCPUs (AMD EPYC, Intel Xeon)."]}